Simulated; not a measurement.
{"formula": "GeO2", "space_group": "P4_2/mnm", "property": "lattice thermal conductivity", "of": {"temperature_K": 600}, "method": {"name": "the phonons' Boltzmann equation with three-phonon, four-phonon and isotope scattering, and wave-like tunnelling between branches, on forces from r²SCAN", "program": "The DFT code, phono3py 4.13 and FourPhonon 1.3, with our own scripts for the force constants", "known_error": "In our test of r²SCAN near 300 K on 44 crystals that are bonded in three dimensions, it lay typically 13% above single crystals' measured values and 50% above polycrystals', and one in ten was off by a factor of 2."}, "notes": ["The conductivity is a mean over directions, for the perfect lattice as it is at 0 K, whether or not that survives to this temperature.", "The force constants were fitted to the forces in 108 randomly displaced supercells, with Born charges found by perturbation theory with r²SCAN.", "The strongest bonds set the cubic forces' share, which says little of a loosely held atom.", "The carriers' medians are weighted by the heat that each mode carries, and that of the free path needn't be the product of the other two. These medians follow whichever modes still carry the heat, so more scattering can raise them.", "Branches are counted from the lowest at each wavevector.", "The phonons' mesh has 2,057 wavevectors, and a listed mode's share of the heat is that of all its equivalent wavevectors together. The modes nearest Γ also stand for the longer waves that the mesh misses, so their shares, and those of the lowest frequencies, depend on the mesh.", "Tunnelling between branches is in the conductivity, and is left out of the shares of the heat and of the medians. Tunnelling isn't calculated again for any figure in grains, with one isotope or without four-phonon scattering.", "The grains' walls are taken to scatter every phonon.", "Wavevectors q are in the reciprocal axes of the conventional cell.", "The remaining notes are on the crystal's structure and ground state.", "The gap in r²SCAN is typically 20 to 30% too narrow, by our tests."], "structure": {"cell": {"a": 4.411, "c": 2.87}, "sites": [["Ge", "2a", 0, 0, 0], ["O", "4f", 0.306, 0.306, 0]], "relaxed_in": "r²SCAN", "starting_structure": "a measured one from the Crystallography Open Database"}, "values": {"conductivity_W_per_m_K": 20, "conductivity_by_axis_W_per_m_K": {"a": 17, "b": 17, "c": 27}, "isotopically_pure_conductivity_W_per_m_K": 21, "conductivity_in_100_nm_grains_W_per_m_K": 14, "lattice_thermal_diffusivity_mm2_per_s": 5.1, "isochoric_heat_capacity_MJ_per_m3_K": 3.97, "heat_carriers": {"median_free_path_nm": 20, "median_speed_km_per_s": 4.7, "median_lifetime_ps": 3.9, "percent_of_heat_capacity_that_carries_half_the_heat": 2.1}, "frequency_below_which_heat_is_carried_cm-1": {"50%": 143, "90%": 353}, "percent_of_heat_by_frequency_cm-1": {"0 to 50": 12, "50 to 100": 22, "100 to 150": 18, "150 to 200": 14, "200 to 250": 11, "250 to 300": 6, "300 to 350": 5, "350 to 400": 4, "400 to 450": 2, "over 450": 4}, "percent_of_heat_by_branch": {"1": 28, "2": 18, "3": 24, "4": 8, "5": 6, "6": 3, "7 to 18": 13}, "modes_that_carry_the_most_heat": [{"branch": 3, "at": "q = (1/11, 0, 1/17)", "equivalent_wavevectors": 8, "frequency_cm-1": 85, "speed_km_per_s": 8.9, "lifetime_ps": 18, "percent_of_heat": 3.2}, {"branch": 3, "at": "q = (0, 0, 1/17)", "equivalent_wavevectors": 2, "frequency_cm-1": 65, "speed_km_per_s": 9.5, "lifetime_ps": 48, "percent_of_heat": 2.9}, {"branch": 1, "at": "q = (1/11, 0, 0)", "equivalent_wavevectors": 4, "frequency_cm-1": 34, "speed_km_per_s": 4.9, "lifetime_ps": 82, "percent_of_heat": 2.7}, {"branch": 3, "at": "q = (1/11, 0, 0)", "equivalent_wavevectors": 4, "frequency_cm-1": 50, "speed_km_per_s": 7.3, "lifetime_ps": 31, "percent_of_heat": 2.2}, {"branch": 1, "at": "q = (1/11, 1/11, 1/17)", "equivalent_wavevectors": 8, "frequency_cm-1": 46, "speed_km_per_s": 4.3, "lifetime_ps": 44, "percent_of_heat": 1.7}, {"branch": 1, "at": "q = (1/11, 0, 1/17)", "equivalent_wavevectors": 8, "frequency_cm-1": 44, "speed_km_per_s": 4.5, "lifetime_ps": 30, "percent_of_heat": 1.4}, {"branch": 1, "at": "q = (1/11, 1/11, 0)", "equivalent_wavevectors": 4, "frequency_cm-1": 31, "speed_km_per_s": 3.4, "lifetime_ps": 100, "percent_of_heat": 1.3}, {"branch": 2, "at": "q = (0, 0, 1/17)", "equivalent_wavevectors": 2, "frequency_cm-1": 34, "speed_km_per_s": 5.0, "lifetime_ps": 79, "percent_of_heat": 1.3}], "heat_capacity_weighted_anharmonic_linewidth_percent_of_frequency": 2.1, "cubic_forces_at_classical_thermal_displacements_percent_of_harmonic": 15, "four_phonon_percent_of_heat_carrying_phonons_scattering": 6, "tunnelling_percent_of_conductivity": 2}, "ground_state": {"method": "r²SCAN", "program": "dft", "energy_above_hull_meV_per_atom": 0, "magnetic_order": "none"}, "notes_on_the_results": {"notes": ["The conductivity would be 6% higher without four-phonon scattering, and 2% higher in the relaxation-time approximation.", "Our own correction for the longest sound waves, which phono3py's mesh samples poorly, gives 9% of the conductivity.", "A separate calculation of its harmonic spectrum, by frozen waves, found no imaginary mode at its own wavevectors."]}, "run_times": {"this_property": ["Drawing of randomly displaced supercells: 1 s on 4 vCPUs (Intel Xeon).", "r²SCAN single point, 112 runs: from 3 s (18 atoms, 18 k-points) to 19 s (30 atoms, 3×3×3 k-mesh) on 4 vCPUs, summing to 14 min.", "r²SCAN DFPT permittivity and Born charges with their ground state (6 atoms, 250 k-points, 360-point k-mesh for the field's response in a reduced basis): 2.4 min on 4 vCPUs (Intel Xeon).", "phono3py and FourPhonon, phonon Boltzmann transport with three-phonon scattering and randomly sampled four-phonon processes, after a fit of force constants to given forces (6 atoms, 2,057 three-phonon q-points): 3.8 min on 16 vCPUs (AMD EPYC).", "Together these used 2.1 vCPU-hours."]}}